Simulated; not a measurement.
{"formula": "Ba3Hf2O7", "space_group": "I4/mmm", "property": "point defect", "of": {"defect": "interstitial H"}, "method": {"name": "r²SCAN supercell at one k-point, searched from several starting structures in PBEsol, relaxed in VASP, given its energies by single points in our DFT code, corrected for its size, and set against HSE06's band edges", "program": "VASP 6.6.1 for the supercells' structures, with our DFT code for their energies, our DFT code for the band edges and the permittivity, and pydefect 0.10.1 for the correction", "known_error": "Hydrogen's levels were 0.07 eV from measured ones on average in eight semiconductors, though in wide gaps it came out deep where a shallow state is also seen; formation energies were 0.5 eV off for Schottky and Frenkel pairs, nearly all in halides, and a like calculation of neutral oxygen vacancies was 0.8 eV off. All those tests but the oxygen vacancies' had VASP's energies for the supercells, and not our DFT code's. The cells weren't relaxed again in our DFT code, which would usually change the energies only slightly."}, "notes": ["Charges from +1 to −1 were calculated, in a supercell of 108 atoms whose images lie 12.5 Å apart. There, at one mean-value k-point, away from Γ, VASP relaxed eleven defect structures with PBEsol, and then, with r²SCAN, the best at each charge that the defect held. A relaxation stops, often at its first step in the second functional, once it is predicted to gain under 4 meV more in the first or 8 meV in the second, and that gain is counted. One that runs out of steps may have up to 50 meV left. The size correction (after Kumagai and Oba) uses a static permittivity of 22 to 34 by axis.", "Only its likeliest places were calculated, so a lower one may have been missed. Only the nearest neighbours are listed, so longer bonds may be left out. HSE06 often makes so wide a gap too narrow, by a few tenths of an eV or, in the widest, by over 2 eV, so levels may lie further from one edge or both than is given, and one just inside the true gap may be missed. The edges' error also passes into the formation energies of charged states, and of those with a shallow or localised carrier.", "The remaining notes are on the crystal's structure and ground state.", "The gap in r²SCAN is typically 20 to 30% too narrow, by our tests."], "caution": "Some of these results are doubtful; see the notes after them.", "structure": {"cell": {"a": 4.174, "c": 21.815}, "sites": [["Ba", "2a", 0, 0, 0], ["Ba", "4e", 0, 0, 0.1861], ["Hf", "4e", 0, 0, 0.4032], ["O", "2b", 0, 0, 0.5], ["O", "4e", 0, 0, 0.3078], ["O", "8g", 0, 0.5, 0.0958]], "relaxed_in": "r²SCAN", "starting_structure": "a calculated one from the Materials Project"}, "values": {"host_band_gap_eV": 5.19, "stable_charges": [1, -1], "transition_levels": [{"charges": "+1/-1", "above_valence_band_eV": 3.32, "below_conduction_band_eV": 1.86}], "formation_energy_with_fermi_level_at_valence_band_top_eV": {"+1": -1.76, "-1": 4.89}, "formation_energy_with_fermi_level_in_mid_gap_eV": 0.84, "growth_for_these_energies": {"favours_the_defect": "most", "chemical_potentials_from_elements_at_0_K_eV": {"H": -0.71}, "in_equilibrium_with": ["H₂ gas at 1000 K and 1 bar"]}}, "ground_state": {"method": "r²SCAN", "program": "our DFT code", "energy_above_hull_meV_per_atom": 0, "magnetic_order": "none"}, "notes_on_the_results": {"notes": ["Aligned by the mean electrostatic potential, HSE06's valence-band top lies 0.71 eV below r²SCAN's, and its conduction-band bottom 0.33 eV above r²SCAN's, whose gap is 4.14 eV with the supercell's settings. These values leave out spin–orbit coupling, which narrows the ground state's gap by 0.04 eV. Unless it is said below, a deep level stays put while those edges move, so its depth changes by that edge's shift.", "The formation energies and levels are from single points in our DFT code with r²SCAN, at the same k-point, on the structures that VASP relaxed: the perfect cell's and the defect's at charges of +1, 0 and −1, and also as the trapped electron distorts it. The elements' energies are our DFT code's too, as the chemical potentials are. The structures, the spins and the orbitals that decide which states count are VASP's. So are r²SCAN's own gap and band edges above.", "The level (+1/−1) takes more than one electron at once (negative U), and there the charge 0 lies 0.84 eV higher with its electron self-trapped (and its self-interaction taken out).", "At a charge of +1, it has 1 O at 0.96 Å. At a charge of −1, it has 4 Ba at 2.46 Å and 4 O at 2.71 Å.", "These further numbers aren't settled. The distortion that traps the electron costs 2.30 eV, so that its light would peak at 1.87 eV.", "With the Fermi level at the valence-band top, the formation energy is 2.41 eV at a charge of 0. By these runs that charge is never stable.", "H₂ is taken as no richer than at 1000 K and 1 bar, and all else is at 0 K. Steam and hydrogen's other gaseous compounds are counted only as solids at 0 K, so in a crystal that hydrogen reduces easily the true formation energy is higher. With the Fermi level less than 1.76 eV above the valence-band top, or less than 0.30 eV below the conduction-band bottom, its energy is below zero, so it would form until it had pushed the Fermi level back."]}, "run_times": {"this_property": ["Our DFT code, r²SCAN single point, 6 runs: from 14 s (12 atoms, 64 k-points) to 6.6 min (109 atoms, 1 k-point, spin-polarised) on 4 vCPUs, summing to 14 min.", "Our DFT code, HSE06 single point with band energies (12 atoms, 25 k-points, bands at 5 k-points): 24 s on 16 vCPUs (AMD EPYC).", "Our DFT code, r²SCAN single point with band energies (12 atoms, 147 k-points, bands at 4 k-points): 14 s on 4 vCPUs (Intel Xeon Platinum 8488C).", "Our DFT code, r²SCAN DFPT Γ-point phonons, permittivity and Born charges with their ground state (12 atoms, 64 k-points, further k-points of its own for the field's response): 27 s on 16 vCPUs (Intel Xeon).", "pydefect, finite-size charge corrections, 18 runs: 2 to 4 s each on 4 vCPUs, summing to 43 s.", "Our DFT code, r²SCAN single point with band energies (12 atoms, 147 k-points, bands at 19 k-points): 28 s on 4 vCPUs (Intel Xeon).", "Its runs, timed or not, include those on the perfect crystal, and any on an element, but not those behind its hull of competing phases."]}}